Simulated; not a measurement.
{"fragment": "Ti(C6H6)", "formula": "TiC6H6", "abbreviations": {"C6H6": "benzene, C6H6"}, "face": "TiSi(210)", "about": "Part of a network of reactions for the thermal atomic layer deposition of TiSi on itself. The slab was cut from the crystal at rev-vdW-DF2's lattice (a = 6.520, b = 3.632, c = 4.994 Å), and is 8.2 Å thick, with its lowest 56% of atoms held and Si outermost. In rev-vdW-DF2 it had the lowest surface energy of 38 endings of 9 low-index faces that aren't polar, each in its smallest cell, at chemical potentials midway between those of the film's equilibria with its two neighbouring solids. In rev-vdW-DF2's tests of this slab with Cl, CO and an adatom, a finer k-mesh than the energies' moved an energy of adsorption by up to 0.005 eV (0.3%), a wider cell (where the site was the same) by 0.006 eV (0.4%), and more held layers by 0.03 eV (1.6%), where the percentages are of those energies' mean size.", "method": "Plane-wave PAW DFT. rev-vdW-DF2 made the structures and vibrations, from starts that learned potentials proposed, and r²SCAN+rVV10, optB88-vdW and RPBE are single points on those structures. optB88-vdW is close kin to rev-vdW-DF2, so their agreement shows little, and RPBE has no dispersion, so it binds large fragments too weakly. A star marks what is adsorbed. Each fragment is alone in its cell on a clean face, where a film that grows is crowded and rough. Energies are electronic, with no zero-point energy unless they say so. The slab is Ti32Si32, with its lowest 36 atoms held, in a cell of 0.97 nm² by 25 Å, with a dipole correction. Its k-mesh is 2×2 shifted for structures and 3×3 shifted for energies, which are extrapolated from a Gaussian smearing of 0.2 eV. Each energy had a search for lower electronic states. rev-vdW-DF2's also tested for a magnet, and the other methods have spin only where it found one. Free molecules and solids were relaxed in rev-vdW-DF2 too, in cells and meshes of their own, and each method has one cutoff for them and the slab. Atoms count as bonded within 1.22 times the sum of their covalent radii plus 0.1 Å, and hollows of different stacking aren't told apart. Wavenumbers are with the slab held still, so by the reduced mass the stretch of a bond to one of its atoms is too low, by up to about half where that atom is much the lighter.", "search": "The learned potential PET-MAD relaxed 112 starts, which were made by docking it at random sites. It then tried 96 changes to the lowest. Another learned potential relaxed 144 more starts. DFT relaxed 5 of the proposed structures.", "known_errors": ["Against 9 binding energies of H, O and small molecules on Ru, Rh and Ir, derived from measurements, the mean absolute error was 0.33 eV (29% of the mean size) in rev-vdW-DF2, 0.49 (43%) in r²SCAN+rVV10, 0.33 (29%) in optB88-vdW and 0.29 (25%) in RPBE. In rev-vdW-DF2, all of them were too strong. RPBE's error is mostly that of NH₃ and two alkanes, which it binds too weakly or not at all. In rev-vdW-DF2, 7 differences between them of over 0.2 eV (0.61 on average) were 25% off, and 100% had the right sign. So rev-vdW-DF2 missed our pass mark (0.2 eV and 25%, with differences under 50% off and 85% right in sign). Trends between faces are barely tested. No measured case had a halogen, a precursor or a large ligand, or was on Mo or a compound.", "In all 26 whole reactions that were checked against tabulated enthalpies (of metal halides, carbonyls and RuO₄), all four methods put the way from the gaseous precursor to the film too far uphill, by a mean 1.6 to 1.9 eV a molecule (47% to 57% of the mean size). Their spread doesn't show this error, and how it's shared among the steps is unknown.", "A random 75 early fragments were searched again, about three times as hard and from another seed. In rev-vdW-DF2 that found a state over 0.1 eV lower (3% of a mean formation energy) in 6 of them, by at most 0.8 eV. The larger ones among them had had about 50 to 65 starts on PET-MAD, where later ones have 112."], "first_starts_that_became_something_else_on_PET-MAD": {"Ti([CH]1[CH]2[CH]1[CH]1[CH][CH]21)*": 2}, "formation_energy_eV": {"reaction": "Ti(solid) + 6 CH4(g) → Ti(C6H6)* + 9 H2(g)", "rev-vdW-DF2": 5.1, "r²SCAN+rVV10": 5.87, "optB88-vdW": 5.07, "RPBE": 6.8, "range": "1.73 eV, 30% of their mean size (0.80 eV without RPBE)", "signs": "agree"}, "in_rev-vdW-DF2": {"bonded": "Ti to 2 Si and 3 Ti; C to 1 Ti", "bonds_to_the_slab_Å": {"Ti1–Si(s)": [2.43, 2.8], "Ti1–Ti(s)": [2.95, 2.98, 3.01], "C10–Ti(s)": [2.56]}, "own_bonds_Å": {"Ti1–C2": 2.34, "Ti1–C4": 2.26, "C2–C4": 1.44, "Ti1–C6": 2.38, "C4–C6": 1.43, "Ti1–C8": 2.34, "C6–C8": 1.39, "Ti1–C10": 2.18, "C8–C10": 1.46, "Ti1–C12": 2.35, "C2–C12": 1.39, "C10–C12": 1.45}, "bader_charge_e": 0.45, "bader_charges_e": {"Ti1": 1.15, "C2": -0.11, "C4": -0.19, "C6": -0.1, "C8": -0.14, "C10": -0.32, "C12": -0.11}, "work_function_eV": {"clean": 4.59, "with_it": 3.87}, "d_band_centre_of_the_bonded_atoms_when_clean_eV": 1.03, "largest_move_of_a_slab_atom_Å": 0.37, "wavenumbers_cm-1": "52 74 86 116 135 160 323 345 367 377 417 579 592 607 720 774 800 856 905 923 932 956 971 1015 1061 1115 1139 1276 1314 1382 1395 1438 1505 2850 3084 3085 3099 3102 3129", "poses_and_their_eV_above_it_on_the_structures_mesh": [["Ti to 2 Si and 3 Ti; C to 1 Ti", 0.0], ["Ti to 3 Si and 2 Ti", 0.07]], "structure_Å": "Ti1 0.00 0.00 1.36; C2 -1.18 -0.39 3.34; H3 -1.83 -1.23 3.59; C4 0.24 -0.52 3.55; H5 0.65 -1.42 4.00; C6 1.04 0.66 3.39; H7 2.09 0.62 3.66; C8 0.53 1.79 2.77; H9 1.16 2.67 2.61; C10 -0.84 1.80 2.26; H11 -1.29 2.77 1.96; C12 -1.72 0.76 2.78; H13 -2.79 0.83 2.58; Si(s) -0.51 -0.10 -1.02; Ti(s) 1.80 1.07 -0.81; Ti(s) 1.21 -2.06 -0.43; Ti(s) -0.99 2.26 -0.25; Si(s) -1.35 -2.10 0.09"}, "run_times": ["a search for a fragment's poses with the learned potential PET-MAD (77 atoms): 657 s on 16 vCPUs (Intel Xeon).", "relaxations with a learned potential, and not DFT (77 atoms): 23 s on one shared H100.", "rev-vdW-DF2 relaxation of a slab, 6 runs (64 to 77 atoms): 52 to 621 s each on 16 vCPUs (AMD EPYC, Intel Xeon).", "rev-vdW-DF2 single point on a slab, with a search for lower electronic states, 4 runs (64 to 77 atoms): 60 to 227 s each on 16 vCPUs (AMD EPYC, Intel Xeon).", "r²SCAN+rVV10 single point on a slab, with a search for lower electronic states, 2 runs (64 to 77 atoms): 273 to 346 s each on 16 vCPUs (Intel Xeon).", "optB88-vdW single point on a slab, with a search for lower electronic states, 2 runs (64 to 77 atoms): 35 to 72 s each on 16 vCPUs (AMD EPYC, Intel Xeon).", "RPBE single point on a slab, with a search for lower electronic states, 2 runs (64 to 77 atoms): 30 to 32 s each on 16 vCPUs (AMD EPYC, Intel Xeon).", "rev-vdW-DF2 force constants of an adsorbate by finite differences in the DFT code, 3 runs (77 atoms): 304 to 344 s each on 16 vCPUs (AMD EPYC)."]}